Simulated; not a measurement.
{"formula": "MgHfCo2", "space_group": "P4/mmm", "property": "optical response and colour of a metal", "method": {"name": "r²SCAN", "program": "dft", "known_error": "In our tests on 21 metals, its reflectance near 633 nm missed the measured one by 4 percentage points in the median, but by 19 to 28 in copper, TiN and AuAl₂, and in an earlier test by 38 in VN."}, "notes": ["The spectrum is that of independent particles, without local fields or spin–orbit coupling. The free electrons' damping isn't calculated, but taken as 0.1 eV. The transitions between bands are smeared by 0.1 eV, and their lifetimes, which would smooth peaks and dips, are left out.", "A reflectance is a flat surface's at normal incidence, and the colour is that of its mirror reflection in daylight. They and ε are means over polarisations. The film is free-standing and has that mean ε, and the sunlight is AM1.5G. The sphere is far smaller than the wavelength, and a value for a range is a mean over photon energy. The dip is the lowest clear local minimum from 390 to 750 nm, and its place is only rough.", "These are the figures of the magnetic order that is given, and can change much with that order. The plasma energy and colour can be far off if the moments are false.", "The lowest plasmon is taken as the first energy at which ε₁ rises through zero with an ε₂ under 2, or under 5 if that zero is sharp. The strongest peak of energy loss can lie far higher. Over 8 eV ε₁ often grazes zero, so the plasmon can be many eV wide, and another zero could have counted. Its energy hasn't been tested against measurement.", "The remaining notes are on the crystal's structure and ground state.", "r²SCAN puts the magnetic metals Cr, Fe and Co too low in energy beside many of their compounds, so one that has been made can seem unstable, most of all where that element is among its competing phases.", "r²SCAN can give a metal moments that are too large, or that the real one lacks, and can choose the wrong order."], "structure": {"cell": {"a": 3.142, "c": 6.104}, "sites": [["Mg", "1a", 0, 0, 0], ["Hf", "1b", 0, 0, 0.5], ["Co", "2h", 0.5, 0.5, 0.2603]], "relaxed_in": "r²SCAN", "starting_structure": "a calculated one from the Alexandria database"}, "values": {"unscreened_plasma_energy_of_free_electrons_eV": 3.63, "least_unscreened_plasma_energy_over_polarisations_eV": 2.47, "polarisation_of_plasmon_and_onset": "across c", "lowest_plasmon_eV": 14.24, "interband_onset_eV": null, "reflectance_percent": {"450 nm": 54, "550 nm": 53, "633 nm": 55, "650 nm": 55}, "permittivity_at_633_nm": {"ε1": 2.4, "ε2": 25}, "dip_in_reflectance": {"wavelength_nm": 400, "reflectance_percent": 41}, "interband_ε2": {"0.5 eV": 13, "0.75 eV": 12, "1 eV": 15, "1.25 eV": 20, "1.5 eV": 26, "2 eV": 24, "3 eV": 12, "5 eV": 9.8}, "colour_CIELAB": {"L*": 78, "a*": 0, "b*": 1, "C*": 1}, "sunlight_absorbed_by_an_opaque_piece_percent": 47, "daylight_through_a_10_nm_film_percent": 21, "width_of_hyperbolic_range_eV": 0.0, "absorption_of_a_small_sphere_in_water_um2_per_um3": {"400 to 700 nm": 14, "700 to 1350 nm": 3.8}, "mean_interband_ε2_from_800_to_2500_nm": 17}, "ground_state": {"method": "r²SCAN", "program": "dft", "energy_above_hull_meV_per_atom": 66, "magnetic_order": "antiferromagnetic"}, "notes_on_the_results": {"notes": ["The free electrons' plasma energy is 3.63 eV (4.1 across c and 2.5 along c). The plasmon is given for light polarised across c, where the crystal conducts best. That polarisation's ε₁ first rises through zero at 0.81 eV, but with an ε₂ of 11 that is too damped to count as a plasmon. The lowest zero that is sharp, or has little loss, is the plasmon at 14.24 eV.", "Up to 8 eV, the mean ε₂ of the transitions between bands has local peaks of 30 at 1.7 eV and 15 at 3.4 eV. For light polarised across c, the ε₂ of the transitions between bands is already over 1 at 0.3 eV, the lowest energy that is looked at, so no onset is given. A clear window, in which it stays under 1 just above the plasmon, is looked for only where the plasmon lies under 5 eV.", "At 633 nm, by axis, ε is 7.7 + 20i across c and −8.2 + 37i along c. Depending on the polarisation, it reflects 49% across c and 67% along c, a contrast of 18 points.", "Between 0.5 and 5 eV, a small sphere of it in water absorbs with its most prominent peak at 3.87 eV, where its cross-section for each volume is 37 μm² per μm³ and ε is −1.6 + 7.1i for the polarisation that absorbs most. By 5 eV that cross-section has risen further, to 53. The sphere's plasmon needs ε₁ near −3.5 and a small ε₂.", "From 1.87 eV to 2.69 eV, ε₁ is negative for one polarisation and positive for another, and that is the widest of several such stretches. But to count as hyperbolic it has to be larger in size than ε₂ in both, and no such range is 0.05 eV wide. Within that stretch it comes nearest at 2.36 eV, where ε is 6.0 + 20i across c and −6.8 + 22i along c."]}, "run_times": {"this_property": ["r²SCAN single point with independent-particle optics (4 atoms, 3,388 k-points, 847-point k-mesh for the optics, 71 bands, k·p interpolation between the k-points, spin-polarised): 3.7 min on 4 vCPUs (Intel Xeon)."]}}